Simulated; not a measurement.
{"formula": "Fe2CoPt", "space_group": "P4/mmm", "property": "altermagnetism and spin splitting", "method": {"name": "r²SCAN", "program": "dft", "known_error": "Its classing of a given order agreed with a second analysis for all 137 antiferromagnets in our tests, so it is as sure as the calculated order and structure."}, "notes": ["In the calculated order, spins are parallel out to 2.92 Å, and opposed in all of the Fe–Fe pairs at 3.54 Å and in none of the Co–Co pairs at 3.96 Å. The real crystal's pattern can be another.", "The values leave out spin–orbit coupling.", "The remaining notes are on the crystal's structure and ground state.", "r²SCAN puts the magnetic metals Cr, Fe and Co too low in energy beside many of their compounds, so one that has been made can seem unstable, most of all where that element is among its competing phases.", "r²SCAN can give a metal moments that are too large, or that the real one lacks, and can choose the wrong order."], "values": {"is_altermagnet": false, "largest_spin_moment_within_a_sphere_μB": 3.19}, "structure": {"cell": {"a": 2.803, "c": 6.461}, "sites": [["Fe", "2g", 0, 0, 0.226], ["Co", "1c", 0.5, 0.5, 0], ["Pt", "1d", 0.5, 0.5, 0.5]], "relaxed_in": "r²SCAN", "starting_structure": "a calculated one from the Alexandria database"}, "ground_state": {"method": "r²SCAN", "program": "dft", "energy_above_hull_meV_per_atom": 62, "magnetic_order": "antiferromagnetic"}, "notes_on_the_results": {"notes": ["It isn't an altermagnet, since a translation takes one spin's atoms to the other's, which makes the two spins' bands the same at every k-point. None of the orders that were searched is one."]}}